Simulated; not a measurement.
{"property": "binding of a point defect to a dislocation", "host": "Si", "host_structure": "diamond-cubic", "dislocation": "perfect 60° dislocation", "burgers_vector": "1/2⟨110⟩, 3.85 Å long", "line": "⟨110⟩", "glide_plane": "{111}", "form": "glide set, with a 5/7 ring and its core atoms paired along the line (rings as seen along the line)", "defect": "interstitial Mo", "series": ["Interstitials at the perfect 60° dislocation (glide set) in Si, by defect", "Interstitial Mo at the dislocations of Si, by dislocation", "Interstitial Mo at the perfect 60° dislocation (glide set) in diamond-cubic elements, by host"], "definition": "The defect's energy in the perfect crystal less that at its best place found at the core, each over the same cell without it, so that a positive value means attraction. The defect is defined by the atoms added and removed, and may take any shape. The main value has the Fermi level at the middle of each method's own gap, and on each side the charge that HSE06 makes stable there, among those found. The cores' own bands keep their filling.", "cell": "A periodic cell of 576 atoms, 15.4 Å long along the line, has two straight dislocations of opposite sign. Each lies 18 Å from the nearest other, and the cell was strained to cancel its mean stress, except along the line. They were begun undissociated, and the cell is too small for widely split partials. One dislocation takes the defect.", "method": "Plane-wave PAW DFT in our DFT code, at 0 K, with no vibrations or spin–orbit coupling. Every run has a cutoff of 330 eV (the middle of its fade, and below the program's default for many elements) and Gaussian smearing of 0.01 eV. r²SCAN relaxed the structures, at its own lattice. The values in HSE06 and a dielectric-dependent r²SCAN hybrid (8.5% exact exchange, which is 1/ε∞ in r²SCAN) are single points on those. Each supercell's energy follows our DFT code's search for lower electronic states, magnetic ones included. The reference is a perfect supercell of 576 atoms with the same length along the line. Forces are under 0.02 eV/Å, at the k-point (¼, ¼, ¼). Charged cells have Kumagai and Oba's correction, with r²SCAN's static permittivity (a mean of 11.7), and the two cells are aligned by the potential at the atoms farthest from the cores. A charge counts only where our own test finds its carriers bound to the defect, and not spread through the cell or along a core. A carrier that only a hybrid's own relaxation would trap is missed.", "search": "At the core the learned potential PET-MAD made 96 relaxations, from unlike hollows and other places and from random leaps. At each charge of the main search another learned potential relaxed 76 starts. In 72 more in all, the interstitial had changed places with a near atom. DFT relaxed 8 structures: the lowest of those, and at other charges its own lowest. The perfect crystal was searched likewise, with 2 in DFT.", "known_errors": "This kind of calculation missed its small check against measurements. In Si, r²SCAN binds neutral O 44% and neutral B 90% more strongly than measured, and neutral Au 53% more weakly, though measurements average over sites. A weaker check of sites, mostly against images of nitride alloys, passed with 9 of 10: in eight cases in GaN, AlN and diamond (four from one experiment) r²SCAN puts the solute on the observed side of the core, as its size alone would, and in GaN it picks the dislocation that gathers more Al, but not the one that gathers more Mg. Binding energies in other hosts, and the charge levels, are unchecked. In 15 repeats, a cell with 1.8 times the atoms changed r²SCAN's binding by 0.025 eV (3%) on average, and by up to 0.08 eV (20%) for a charged dopant in GaAs. In 5, a longer line changed it by 0.016 eV (1%) on average. In 29 random cases, two searches from different seeds, one twice as wide and neither with exchanges of atoms, gave main values within 0.05 eV in 25. For a vacancy and an interstitial in SiC they differed by 0.6 and 0.7 eV (19 and 66%). In 6 cases the energy at some charge differed by over 0.1 eV, so the other charges and the levels are less sure. On 67 bindings in 14 semiconductors, r²SCAN in VASP differed by 0.024 eV (2%) on average, and at most by 0.18 eV (43%), for Cu in InP. That leaves out five in which VASP ended in another spin state, and those in which it gave no value. In 58 tests of r²SCAN, PBEsol and RPBE on small cells, these settings gave forces within 0.5% of those at 600 eV with the default cores.", "doubts": ["Some of these results are doubtful; see the notes after them."], "charge": {"at_the_core": 0, "in_the_perfect_crystal": 0}, "binding_energy_eV": {"r²SCAN": 0.39, "HSE06": 0.37, "dielectric-dependent r²SCAN hybrid": 0.37}, "agreement": "All find attraction. They span 0.02 eV, or 5% of their mean size.", "by_charge": {"+1": {"r²SCAN at the core": "10 Si at 2.33–2.88 Å, 1.0 μB", "r²SCAN in the perfect crystal": "10 Si at 2.44–2.79 Å, 1.0 μB", "binding_eV": {"r²SCAN": 0.52, "HSE06": 0.51}}, "0": {"r²SCAN at the core": "10 Si at 2.32–2.88 Å, 0.0 μB", "r²SCAN in the perfect crystal": "10 Si at 2.44–2.75 Å, 0.0 μB", "binding_eV": {"r²SCAN": 0.39, "HSE06": 0.37}}}, "charge_levels": {"about": "Transitions between the charges that count, in eV above the perfect crystal's valence edge, so with no shallow, hydrogen-like ones. HSE06 has only the charges that r²SCAN makes stable in or near its gap, at the core or in the crystal. The core's are given only within the window in which the clean core stays neutral, as judged by the clean array's bands and by opening a bond to trap two carriers.", "r²SCAN": {"crystal's_gap": 0.77, "in_the_perfect_crystal": {"+1/0": 0.08}, "window": [0.21, 0.34], "at_the_core": "none found", "binding_eV_with_the_Fermi_level_at_the_window's_ends": [0.39, 0.39]}, "HSE06": {"crystal's_gap": 1.15, "in_the_perfect_crystal": {"+1/0": 0.31}, "window": [0.23, 0.73], "at_the_core": {"+1/0": 0.44}, "binding_eV_with_the_Fermi_level_at_the_window's_ends": [0.51, 0.37]}}, "by_place": {"about": "r²SCAN's binding at each unlike place that it relaxed, with the charge +1 there and in the perfect crystal. It leaves out 3 where the defect didn't hold that charge or the other dislocation changed, which may be lower.", "columns": ["x from the core's middle (Å)", "y", "the clean site's volume (% over the crystal's)", "nearest atoms", "binding (eV)"], "rows": [[3.9, 0.8, -0.6, "10 Si at 2.33–2.88 Å", 0.52], [-2.6, 0.8, 1.2, "9 Si at 2.41–2.96 Å", 0.09]]}, "structures_in_r²SCAN": {"about": "Of the main states. Atoms are given in Å from the guest, with z along the line, and at the core y normal to {111}. The crystal's nearest neighbours are 2.36 Å apart. An interstitial's clean site is the six nearest atoms of the clean cell. A Löwdin charge depends on its basis, and suits only a comparison of the two places.", "clean_core": {"period_ang": 7.7, "in_7.70_ang_of_line": {"rings_of_3_4_5_or_7_atoms": {"5": 5, "7": 6}, "atoms_without_their_four_usual_neighbours": {}}, "shortest_and_longest_bonds_ang": {"Si–Si": [2.28, 2.54]}, "least_and_greatest_bond_angle_deg": [91, 138]}, "at_the_core": {"ang_from_the_core's_middle": 4.0, "side": "the extra half-plane's (compressed)", "clean_site's_Voronoi_volume_percent_over_the_crystal's": -0.6, "electron's_potential_energy_at_the_clean_site_over_the_far_atoms'_eV": 0.06, "nearest_atoms": "10 Si at 2.32–2.88 Å", "host_atoms_that_moved_over_0.3_bonds": 0, "Lowdin_charge_e": 0.14, "moment_added_to_the_cell_muB": 0.0, "atoms": ["Mo 0.00 0.00 0.00", "Si 1.11 -0.83 1.86", "Si 1.03 -0.86 -2.06", "Si 0.35 2.49 0.09", "Si -2.51 -0.44 -0.23", "Si -1.89 1.81 0.32", "Si -1.55 -1.47 1.60", "Si 2.07 -1.70 -0.12", "Si 1.45 1.52 -1.82", "Si -1.29 -1.57 -2.04", "Si 1.41 1.55 1.97", "Si -2.74 2.65 -1.63"]}, "in_the_perfect_crystal": {"nearest_atoms": "10 Si at 2.44–2.75 Å", "host_atoms_that_moved_over_0.3_bonds": 0, "Lowdin_charge_e": 0.1, "moment_added_to_the_cell_muB": 0.0, "relaxation_volume_from_the_cell's_pressure_ang3": 3.0, "atoms": ["Mo 0.00 0.00 0.00", "Si 1.15 -0.81 1.99", "Si 1.15 -0.81 -1.99", "Si -2.30 -0.81 0.00", "Si 0.00 2.44 0.00", "Si 2.24 -1.59 0.00", "Si -1.12 -1.59 1.94", "Si -2.24 1.59 0.00", "Si -1.12 -1.59 -1.94", "Si 1.12 1.59 1.94", "Si 1.12 1.59 -1.94"]}}, "notes_on_the_results": {"doubts": ["In r²SCAN the clean cell would itself take up charge at that Fermi level, so the neutral line isn't the true reference there."]}, "run_times": ["r²SCAN relaxation of the host alone in the dipole's cell, with a search for lower electronic states, in our DFT code (576 atoms): 521 s on 32 vCPUs (Intel Xeon).", "a search of a defect's sites and shapes, with the learned potential PET-MAD, 2 runs (576 atoms): 209 to 293 s each on 16 vCPUs (AMD EPYC, Intel Xeon).", "r²SCAN relaxation of the defect in the dipole's cell, with a search for lower electronic states, in our DFT code, 8 runs (577 atoms): 45 to 82 s each on one H100.", "relaxations with a learned potential, and not DFT, 12 runs (577 atoms): 3 to 23 s each on one shared H100.", "HSE06 single point of the defect in the dipole's cell, with a search for lower electronic states, in our DFT code, 2 runs (577 atoms): 81 to 106 s each on one H100.", "HSE06 single point of the host alone in the dipole's cell, with a search for lower electronic states, in our DFT code (576 atoms): 46 s on one H200.", "r²SCAN relaxation of carriers that the clean core traps, in the dipole's cell, with a search for lower electronic states, in our DFT code, 2 runs (576 atoms): 480 to 506 s each on 32 vCPUs (AMD EPYC).", "dielectric-dependent r²SCAN hybrid single point of the defect in the dipole's cell, with a search for lower electronic states, in our DFT code (577 atoms): 107 s on one H100.", "dielectric-dependent r²SCAN hybrid single point of the host alone in the dipole's cell, with a search for lower electronic states, in our DFT code (576 atoms): 60 s on one H200.", "r²SCAN relaxation of the host alone in the perfect supercell, with a search for lower electronic states, in our DFT code (576 atoms): 321 s on 32 vCPUs (AMD EPYC).", "r²SCAN relaxation of the defect in the perfect supercell, with a search for lower electronic states, in our DFT code, 2 runs (577 atoms): 940 to 1,292 s each on 32 vCPUs (AMD EPYC).", "HSE06 single point of the defect in the perfect supercell, with a search for lower electronic states, in our DFT code, 2 runs (577 atoms): 57 to 118 s each on one H200.", "HSE06 single point of the host alone in the perfect supercell, with a search for lower electronic states, in our DFT code (576 atoms): 47 s on one H100.", "dielectric-dependent r²SCAN hybrid single point of the defect in the perfect supercell, with a search for lower electronic states, in our DFT code (577 atoms): 160 s on one H200.", "dielectric-dependent r²SCAN hybrid single point of the host alone in the perfect supercell, with a search for lower electronic states, in our DFT code (576 atoms): 56 s on one H200."]}